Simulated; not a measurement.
{"material": "Cmcm ZrSi₂(010) on Fm-3m ThSe(100)", "family": "joints between two conductors", "design": {"substrate": "ThSe", "film": "ZrSi2", "fit": 1}, "method": "One abrupt interface between two stoichiometric slabs in vacuum, at 0 K, with the film strained to the substrate. Indices are on the axes of each space group's standard setting. Each crystal was relaxed beforehand in r²SCAN+rVV10 in VASP. The learned potential PET-MAD ranked its faces and endings, and with D3 chose the arrangement, and but for magnetic metals and some other magnets set the film's thinning and inner displacements and each slab's far face, which DFT holds as they are. r²SCAN+rVV10 in our DFT code (PAW, 480 eV, dipole correction) relaxed up to 6 Å on each side of the interface, and the same atoms of each slab alone, for up to three pairs of endings. The values are those of the pair with the highest work of separation less the cost of its two cuts, which is the potential's less what the bare slabs gain in DFT.", "check_against_measurements": {"summary": "The works were compared with published values for 30 pairs. The 6 pairs of solid elements, whose values rest on estimated surface energies, were 0.27 J/m² off (root mean square), but the 24 of a metal on a carbide, nitride or boride, mostly measured as liquid drops and then raised by 28% (the median by which the solid metals' calculated surface energies exceed their liquids' measured surface tensions), were 1.3 J/m² too high on average, and their differences hardly beat predicting none (1.15 against 1.26 J/m²). The work functions of 41 faces, nearly all of elements, were 0.31 eV off, and 0.11 eV too low on average. Works between other compounds, and the distance, are unchecked. About a fifth of the library was added after this comparison: most of its magnets, ordered alloys and semimetals, every crystal of over 24 atoms, and those with Pr, Nd or a noble gas.", "properties": {"work of separation": {"bar": "missed, with an error in a change of 1.18 J/m², against a bar of 0.45 and 1.44 for predicting no change", "least_change_taken_as_resolved": "1.45 J/m²"}, "contact potential": {"bar": "missed, with an error in a change of 0.41 eV, against a bar of 0.30 and 0.82 for predicting no change", "least_change_taken_as_resolved": "0.45 eV"}}}, "warnings": ["Nothing tests how far the two crystals would react in time, or whether this interface could be grown. Other faces, endings or oxygen contents can give very different values."], "caution": "Some of these results are doubtful; see the notes after them.", "substrate": {"formula": "ThSe", "space_group": "Fm-3m", "lattice_lengths_A": [5.926, 5.926, 5.926], "face": "(100)", "cells_in_the_ending": 1, "outer_planes_before_relaxing": "ThSe, ThSe at 3.0 Å", "on_the_relaxed_bare_face": "each element's outermost atom lies at a depth of 0.0 Å for Se and 0.6 Å for Th", "bare_work_function_eV": 2.69}, "film": {"formula": "ZrSi2", "space_group": "Cmcm", "lattice_lengths_A": [3.682, 14.811, 3.664], "face": "(010)", "cells_in_the_ending": 1, "outer_planes_before_relaxing": "Si₂, Zr at 2.1 Å, Si at 2.9 Å", "on_the_relaxed_bare_face": "each element's outermost atom lies at a depth of 0.0 Å for Si and 2.0 Å for Zr", "note": "The lattice lengths are the unstrained crystal's, and the bare levels the strained film's.", "bare_work_function_eV": 5.08}, "fit": "5 cells of ZrSi₂(010) on 4 of ThSe(100), with [201] along [011], in 70.2 Å² and 92 atoms; the film is strained by +2.3% and +1.8% in the plane and −1.2% along its normal", "values": {"work_of_separation_J_per_m2": 2.18, "shortest_distance_across_A": 2.8, "contact_potential_eV": 2.39}, "standard_errors": {}, "definitions": {"work_of_separation_J_per_m2": "The energy to part the interface into two relaxed slabs, with the film still strained.", "shortest_distance_across_A": "The shortest distance between an atom of the substrate and one of the film.", "contact_potential_eV": "The film's work function less the substrate's, on the bare faces that join."}, "search": ["the learned potential PET-MAD, with D3's dispersion, relaxed 30 placings of 3 pairs of endings, and has a work of separation of 2.07 J/m² for this one", "ThSe ends, before relaxing and in one cell of its face, in ThSe, ThSe at 3.0 Å", "ZrSi₂ ends, before relaxing and in one cell of its face, in Si₂, Zr at 2.1 Å, Si at 2.9 Å"], "other_endings": ["in the same DFT with ZrSi₂ ending in Zr, Si at 0.8 Å, Si at 2.3 Å, which ranks 0.56 J/m² behind: contact potential +0.75 eV and work of separation 1.77 J/m², with a bare work function of 3.43 eV for ZrSi₂ and Zr–Se nearest across (its joined cell's furthest atom, of Se, moved 0.43 Å; less sure, for a slab that may have changed form)", "in the same DFT with ZrSi₂ ending in Si, Zr at 0.8 Å, Si₂ at 2.9 Å, which ranks 0.68 J/m² behind: contact potential +1.53 eV and work of separation 1.50 J/m², with a bare work function of 4.21 eV for ZrSi₂ and Si–Se nearest across (its joined cell's furthest atom, of Si, moved 0.40 Å; less sure, for a slab that may have changed form)"], "bonding": "shortest distance across 2.80 Å (Si–Th, the film's atom first); contacts within 1.17 times their covalent radii and 0.7 Å of both atoms' shortest: Si–Th 19.9 per nm² at 2.80–3.27 Å", "structure": {"cell_A": [[8.381, 0.0, 0.0], [0.0, 8.381, 0.0], [0.0, 0.0, 38.4]], "symbols": "Th Se Th Se Th Se Th Se Th Se Th Se Th Se Th Se Th Se Th Se Th Se Th Se Th Se Th Se Th Se Th Se Zr Si Si Zr Si Si Zr Si Si Zr Si Si Zr Si Si Zr Si Si Zr Si Si Zr Si Si Zr Si Si Zr Si Si Zr Si Si Zr Si Si Zr Si Si Zr Si Si Zr Si Si Zr Si Si Zr Si Si Zr Si Si Zr Si Si Zr Si Si", "substrate_atoms": 32, "positions_from_the_learned_potential_A": [[2.12, 2.02, 7.47], [0.02, 8.31, 6.86], [0.01, 8.35, 9.96], [2.11, 2.06, 10.32], [2.08, 2.12, 13.18], [0.03, 8.35, 13.3], [0.12, 8.1, 16.94], [1.85, 2.17, 16.03], [2.12, 6.21, 7.47], [0.02, 4.12, 6.86], [0.01, 4.16, 9.96], [2.11, 6.25, 10.32], [2.12, 6.25, 13.17], [8.35, 4.21, 13.27], [8.27, 4.49, 16.77], [2.33, 6.23, 16.04], [6.31, 2.02, 7.47], [4.21, 8.31, 6.86], [4.2, 8.35, 9.96], [6.3, 2.06, 10.32], [6.31, 2.06, 13.18], [4.16, 0.02, 13.28], [4.09, 0.3, 16.82], [6.53, 2.01, 16.06], [6.31, 6.21, 7.47], [4.21, 4.12, 6.86], [4.2, 4.16, 9.96], [6.3, 6.25, 10.32], [6.26, 6.31, 13.18], [4.22, 4.16, 13.28], [4.29, 3.92, 16.78], [6.05, 6.4, 16.06], [7.9, 5.14, 31.54], [7.07, 2.62, 31.23], [6.23, 4.3, 29.54], [0.36, 3.46, 28.67], [7.07, 2.62, 26.57], [7.91, 5.14, 26.58], [6.23, 4.3, 24.46], [0.37, 3.46, 23.68], [4.55, 3.46, 22.15], [7.04, 2.62, 21.39], [5.33, 1.82, 19.22], [6.24, 4.28, 19.17], [4.55, 3.46, 31.54], [3.71, 0.95, 31.23], [2.88, 2.62, 29.54], [5.39, 1.79, 28.67], [3.72, 0.94, 26.57], [4.56, 3.46, 26.58], [2.88, 2.62, 24.46], [5.4, 1.78, 23.68], [1.19, 1.78, 22.16], [3.7, 0.96, 21.39], [2.11, 0.11, 19.21], [2.88, 2.62, 19.2], [1.2, 1.78, 31.54], [0.36, 7.65, 31.23], [7.91, 0.95, 29.54], [2.04, 0.11, 28.67], [0.36, 7.65, 26.57], [1.21, 1.78, 26.58], [7.91, 0.95, 24.46], [2.04, 0.11, 23.68], [6.24, 0.11, 22.15], [0.38, 7.64, 21.34], [7.1, 6.74, 19.24], [7.84, 1.08, 19.34], [6.23, 0.11, 31.54], [5.39, 5.98, 31.23], [4.56, 7.65, 29.54], [7.07, 6.81, 28.67], [5.39, 5.97, 26.57], [6.23, 0.11, 26.58], [4.56, 7.65, 24.46], [7.07, 6.81, 23.68], [2.89, 6.82, 22.16], [5.42, 5.97, 21.38], [3.68, 5.17, 19.33], [4.56, 7.56, 19.37], [2.88, 6.81, 31.54], [2.04, 4.3, 31.23], [1.2, 5.97, 29.54], [3.72, 5.14, 28.67], [2.04, 4.3, 26.57], [2.88, 6.81, 26.58], [1.2, 5.98, 24.46], [3.72, 5.14, 23.68], [7.92, 5.14, 22.15], [2.05, 4.31, 21.42], [0.41, 3.43, 19.38], [1.19, 5.94, 19.2]], "relaxed_positions_A": [[2.12, 2.02, 7.47], [0.02, 8.31, 6.86], [0.01, 8.35, 9.96], [2.11, 2.06, 10.32], [2.11, 2.08, 13.14], [0.03, 8.32, 13.22], [0.13, 8.05, 17.19], [1.95, 2.08, 16.05], [2.12, 6.21, 7.47], [0.02, 4.12, 6.86], [0.01, 4.16, 9.96], [2.11, 6.25, 10.32], [2.14, 6.22, 13.13], [8.37, 4.17, 13.28], [8.31, 4.28, 16.85], [2.29, 6.13, 16.02], [6.31, 2.02, 7.47], [4.21, 8.31, 6.86], [4.2, 8.35, 9.96], [6.3, 2.06, 10.32], [6.29, 2.04, 13.14], [4.18, -0.02, 13.31], [4.16, 0.07, 16.75], [6.51, 1.91, 16.03], [6.31, 6.21, 7.47], [4.21, 4.12, 6.86], [4.2, 4.16, 9.96], [6.3, 6.25, 10.32], [6.26, 6.26, 13.13], [4.22, 4.13, 13.3], [4.3, 3.88, 16.92], [6.18, 6.28, 16.04], [7.89, 5.22, 31.63], [7.05, 2.71, 31.32], [6.21, 4.38, 29.63], [0.35, 3.55, 28.76], [7.05, 2.71, 26.66], [7.89, 5.22, 26.67], [6.22, 4.39, 24.55], [0.35, 3.55, 23.78], [4.53, 3.55, 22.23], [7.04, 2.72, 21.51], [5.26, 1.87, 19.25], [6.23, 4.33, 19.26], [4.53, 3.55, 31.63], [3.69, 1.03, 31.32], [2.86, 2.71, 29.63], [5.38, 1.87, 28.76], [3.7, 1.03, 26.66], [4.54, 3.55, 26.67], [2.86, 2.71, 24.55], [5.38, 1.87, 23.78], [1.18, 1.87, 22.24], [3.7, 1.05, 21.49], [2.19, 0.25, 19.26], [2.87, 2.78, 19.35], [1.18, 1.87, 31.63], [0.34, 7.74, 31.32], [7.89, 1.03, 29.63], [2.02, 0.2, 28.76], [0.35, 7.74, 26.66], [1.19, 1.87, 26.67], [7.89, 1.03, 24.55], [2.03, 0.19, 23.78], [6.23, 0.19, 22.22], [0.36, 7.73, 21.38], [7.01, 6.79, 19.32], [7.78, 1.24, 19.39], [6.21, 0.2, 31.63], [5.37, 6.06, 31.32], [4.54, 7.74, 29.63], [7.05, 6.9, 28.76], [5.37, 6.06, 26.66], [6.22, 0.19, 26.67], [4.54, 7.74, 24.55], [7.05, 6.9, 23.78], [2.86, 6.91, 22.24], [5.38, 6.05, 21.47], [3.65, 5.26, 19.38], [4.55, 7.69, 19.45], [2.86, 6.9, 31.63], [2.02, 4.39, 31.32], [1.19, 6.06, 29.63], [3.7, 5.22, 28.76], [2.02, 4.38, 26.66], [2.86, 6.9, 26.67], [1.19, 6.06, 24.55], [3.7, 5.22, 23.78], [7.9, 5.23, 22.23], [2.03, 4.4, 21.55], [0.41, 3.52, 19.51], [1.17, 5.93, 19.26]], "largest_force_eV_per_A": 0.062}, "notes_on_the_results": {"warnings": ["In the joined cell, through much of the slab of ThSe, some distances between neighbours have changed by about 0.4 Å beyond any strain, so it may no longer have the structure that is named."]}, "run_times": ["structure search with the learned potential PET-MAD and D3 (92 atoms): 142 s on 16 vCPUs (AMD EPYC).", "r²SCAN+rVV10 relaxation of a slab in our DFT code, 7 runs (32 to 92 atoms): 35 to 745 s each on 16 vCPUs (AMD EPYC, Intel Xeon).", "r²SCAN+rVV10 single point of a slab in our DFT code, 7 runs (32 to 92 atoms): 27 to 159 s each on 16 vCPUs (AMD EPYC, Intel Xeon)."]}